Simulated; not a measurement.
{"formula": "K2MnCl2F2", "space_group": "I4/mmm", "property": "magnetic ground state among collinear orders", "method": {"name": "r²SCAN+U (U = 1.7 eV on Mn)", "program": "dft", "known_error": "On oxides and halides with a U in our tests, it told rightly whether a magnet has a net moment or is an antiferromagnet in 158 of 184, missed measured ordered moments by 0.3 μB on average, and gave an order to 10 of 11 that really have none. Its competing phases and elements may have used any of our builds. Put on one zero, their energies agreed within 0.13 meV per atom in nine of ten, but about one magnetic run in fifty ended in another state."}, "notes": ["The moments are spins alone, and a site's is that within a sphere whose radius is about 0.4 of its atom's shortest bond.", "In our tests on five chlorides and bromides, the gap in r²SCAN with a U was up to 1.5 eV too narrow. We have tested no fluoride, whose gap may be several eV too narrow."], "caution": "Some of these results are doubtful; see the notes after them.", "values": {"magnetic_order": "antiferromagnetic", "kind_of_order_is_decided_in_this_method": true, "net_moment_μB_per_formula_unit": 0.0, "site_moments_μB": {"Mn": [4.27, -4.27]}, "list_of_orders": [{"order": "the ground state's order (spins opposed in all of the Mn–Mn pairs at 4.32 Å and half at 8.30 Å)", "energy_meV_per_magnetic_atom": -16.2}, {"order": "spins opposed in half of the Mn–Mn pairs at 4.32 Å and half at 8.30 Å", "energy_meV_per_magnetic_atom": -8.4}, {"order": "spins opposed in none of the Mn–Mn pairs at 4.32 Å and all at 8.30 Å", "energy_meV_per_magnetic_atom": 0.0}, {"order": "parallel spins", "energy_meV_per_magnetic_atom": 0}]}, "structure": {"cell": {"a": 4.322, "c": 15.424}, "sites": [["K", "4e", 0, 0, 0.3717], ["Mn", "2a", 0, 0, 0], ["Cl", "4e", 0, 0, 0.163], ["F", "4c", 0, 0.5, 0]], "relaxed_in": "r²SCAN+U (U = 1.7 eV on Mn)", "starting_structure": "a calculated one from the Alexandria database"}, "ground_state": {"method": "r²SCAN+U", "program": "dft", "energy_above_hull_meV_per_atom": 0}, "notes_on_the_results": {"notes": ["By their coarse meshes of k-points, the list's energies can be several meV off.", "Spins are opposed in all of the Mn–Mn pairs at 4.32 Å and in none at 6.11 Å. The spins form alternating (110) layers, 3.1 Å apart. The pairs that F bridges at over 140° are Mn–F–Mn at 4.32 Å (180°), all opposed.", "This is the lowest state found from four collinear starts. The list's distances and energies, per Mn, are from rougher runs with fewer k-points, on the structure relaxed from parallel spins. With the full k-points, and relaxed only where that promised a gain, this state lies 16.2 meV per Mn below parallel spins. Relaxing this order promised next to no gain, so its structure is the one to which the parallel start relaxed."]}}